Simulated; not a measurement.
{"formula": "Ba4AgBi8", "space_group": "Pmm2", "property": "electric field gradients and quadrupole couplings", "method": {"name": "r²SCAN+rVV10", "program": "dft", "known_error": "In our tests on 74 crystals, 83 quadrupole couplings of various elements lay typically 10% from the measured ones, and within 25% four times in five, though small ones can be far off."}, "notes": ["The gradients are for atoms at rest. Vzz is the tensor's principal value of largest size. A coupling is the size of eQVzz/h, for the isotope's tabulated quadrupole moment Q (Stone, IAEA, INDC(NDS)-0833, 2021, and for Bi arXiv:2503.19488). A site's number counts its element's sites in the structure's order. The gradients are calculated with harder PAW data than usual, which can change the gradients at elements other than Bi by about a tenth.", "Spin–orbit coupling is left out, which can move the gradients at and beside Bi. In our tests it moved some heavy elements' by next to nothing, and Bi's in Bi₂Se₃ by over half."], "caution": "Some of these results are doubtful; see the notes after them.", "values": {"sites": {"Ba1": {"Vzz_1e21_V_per_m2": -3.17, "asymmetry": 0.5, "isotope": "137Ba", "quadrupole_coupling_size_MHz": 18.1, "highest_NQR_line_MHz": 9.42}, "Ba2": {"Vzz_1e21_V_per_m2": -0.66, "asymmetry": 0.31, "isotope": "137Ba", "quadrupole_coupling_size_MHz": 3.78, "highest_NQR_line_MHz": 1.92}, "Ba3": {"Vzz_1e21_V_per_m2": 0.77, "asymmetry": 0.74, "isotope": "137Ba", "quadrupole_coupling_size_MHz": 4.39, "highest_NQR_line_MHz": 2.39}, "Ba4": {"Vzz_1e21_V_per_m2": -2.0, "asymmetry": 0.33, "isotope": "137Ba", "quadrupole_coupling_size_MHz": 11.4, "highest_NQR_line_MHz": 5.8}, "Ag": {"Vzz_1e21_V_per_m2": -2.25, "asymmetry": 0.69}, "Bi1": {"Vzz_1e21_V_per_m2": -68.9, "asymmetry": 0.07, "Vzz_axis": "along c", "isotope": "209Bi", "quadrupole_coupling_size_MHz": 703, "highest_NQR_line_MHz": 117}, "Bi2": {"Vzz_1e21_V_per_m2": -72.8, "asymmetry": 0.41, "Vzz_axis": "along b", "isotope": "209Bi", "quadrupole_coupling_size_MHz": 743, "highest_NQR_line_MHz": 122}, "Bi3": {"Vzz_1e21_V_per_m2": -107, "asymmetry": 0.07, "Vzz_axis": "along b", "isotope": "209Bi", "quadrupole_coupling_size_MHz": 1095, "highest_NQR_line_MHz": 182}, "Bi4": {"Vzz_1e21_V_per_m2": -79.9, "asymmetry": 0.28, "Vzz_axis": "along c", "isotope": "209Bi", "quadrupole_coupling_size_MHz": 815, "highest_NQR_line_MHz": 135}, "Bi5": {"Vzz_1e21_V_per_m2": -130, "asymmetry": 0.2, "Vzz_axis": "along b", "isotope": "209Bi", "quadrupole_coupling_size_MHz": 1324, "highest_NQR_line_MHz": 220}, "Bi6": {"Vzz_1e21_V_per_m2": -70.6, "asymmetry": 0.42, "Vzz_axis": "along c", "isotope": "209Bi", "quadrupole_coupling_size_MHz": 721, "highest_NQR_line_MHz": 118}, "Bi7": {"Vzz_1e21_V_per_m2": -90.7, "asymmetry": 0.04, "Vzz_axis": "along b", "isotope": "209Bi", "quadrupole_coupling_size_MHz": 926, "highest_NQR_line_MHz": 154}, "Bi8": {"Vzz_1e21_V_per_m2": -85.7, "asymmetry": 0.1, "Vzz_axis": "along c", "isotope": "209Bi", "quadrupole_coupling_size_MHz": 875, "highest_NQR_line_MHz": 146}}}, "structure": {"cell": {"a": 4.718, "b": 5.146, "c": 18.866}, "sites": [["Ba", "1a", 0, 0, 0], ["Ba", "1b", 0, 0.5, 0.4845], ["Ba", "1c", 0.5, 0, 0.2022], ["Ba", "1d", 0.5, 0.5, 0.6971], ["Ag", "1a", 0, 0, 0.7706], ["Bi", "1a", 0, 0, 0.3509], ["Bi", "1a", 0, 0, 0.6227], ["Bi", "1b", 0, 0.5, 0.1585], ["Bi", "1b", 0, 0.5, 0.8541], ["Bi", "1c", 0.5, 0, 0.5136], ["Bi", "1c", 0.5, 0, 0.8551], ["Bi", "1d", 0.5, 0.5, 0.0499], ["Bi", "1d", 0.5, 0.5, 0.3376]], "relaxed_in": "r²SCAN+rVV10", "starting_structure": "a calculated one from the Alexandria database"}, "ground_state": {"method": "r²SCAN+rVV10", "program": "dft", "energy_above_hull_meV_per_atom": 44, "magnetic_order": "none"}, "notes_on_the_results": {"notes": ["By Löwdin's projections, Bi3's p orbital along the axis of Vzz holds 1.40 electrons, and the two across it 0.94 each on average; Bi5's p orbital along the axis of Vzz holds 1.41 electrons, and the two across it 0.88 each on average; Bi7's p orbital along the axis of Vzz holds 1.40 electrons, and the two across it 1.00 each on average. These counts move charge from anions to cations, so they compare only between sites with like neighbours, and to about 0.03 electron. In our tests such counts followed large changes of a gradient, but not always those of about 10%.", "At Ba1, Ba2, Ba3, Ba4 and Ag, a coarser mesh of k-points may change the gradient by up to a quarter, or by 0.04 × 10²¹ V/m² where it is small.", "The remaining notes are on the crystal's structure and ground state.", "Spin–orbit coupling takes the ground state's density of states at the Fermi level from 0.30 to 0.37 per eV per atom."]}, "run_times": {"this_property": ["r²SCAN+rVV10 single point with electric field gradients, 2 runs (13 atoms, 800 eV cutoff): 80 s (196 k-points) and 2.1 min (462 k-points) on 16 vCPUs (AMD EPYC).", "r²SCAN+rVV10 single point (13 atoms, 196 k-points): 35 s on 16 vCPUs (AMD EPYC).", "Together these used 65 vCPU-minutes."]}}